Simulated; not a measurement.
{"series": "Responses to fields and strains: Fluorite oxides with 4 Y on cation sites and 2 anion vacancies, in a cell of 32 formula units, as a (001) film at 0% strain", "what_changes": "the host", "about": "These values are gathered from the members' own records, and the series may have further members that aren't given here. A pair of members is compared in the methods that have both. The methods disagree on it if two put it in opposite orders, each by more than any stated margin, and it's otherwise too close to tell if one is within that margin. Signs are counted likewise. A percentage is null where the mean size is within the margin. Agreement between methods doesn't show that they're right.", "quantities": [{"quantity": "the polar phase's static permittivity normal to the film", "methods_and_checks": ["DFT, for one domain at 0 K, from structures that the learned potential PET-MAD proposed. Each functional has its own relaxations. Against measurements, the static permittivity of stress-free cells in r²SCAN+rVV10 had errors of −31 to +145% (8 values) in HfO2 and its alloys and −11 to +27% (6 values) in ZrO2 and its alloys."], "members": [{"member": "Hf0.5Zr0.5O2", "r²SCAN+rVV10": 27.7, "r²SCAN": 28.0, "PBEsol": 29.5, "LDA": 28.2}, {"member": "HfO2", "r²SCAN+rVV10": 24.2, "r²SCAN": 24.0, "PBEsol": 25.8, "LDA": 25.1}, {"member": "ZrO2", "note": "Its own record lists a doubt. Of two searches for the stress-free polar phase, before any neutral vacancy was added, the less distorted cell was kept, which lay 15% of the way to another phase or variant. The other, at 28%, was 20 meV per formula unit lower in r²SCAN+rVV10.", "r²SCAN+rVV10": 31.2, "r²SCAN": 30.8, "PBEsol": 31.3, "LDA": 38.3}], "agreement": {"margin": 0.3, "all methods": {"on_each_member's_sign": {"agree": 3, "disagree": 0}, "on_each_pair's_order": {"agree": 3, "disagree": 0}}, "r²SCAN against r²SCAN+rVV10": {"on_each_member's_sign": {"agree": 3, "disagree": 0}, "on_each_pair's_order": {"agree": 3, "disagree": 0}, "mean_difference": -0.1, "mean_absolute_difference_as_percent_of_the_mean_size": 1.1, "mean_absolute_difference_in_changes_between_members_as_percent_of_their_mean_size": 10.0}, "PBEsol against r²SCAN+rVV10": {"on_each_member's_sign": {"agree": 3, "disagree": 0}, "on_each_pair's_order": {"agree": 3, "disagree": 0}, "mean_difference": 1.17, "mean_absolute_difference_as_percent_of_the_mean_size": 4.2, "mean_absolute_difference_in_changes_between_members_as_percent_of_their_mean_size": 24.3}, "LDA against r²SCAN+rVV10": {"on_each_member's_sign": {"agree": 3, "disagree": 0}, "on_each_pair's_order": {"agree": 3, "disagree": 0}, "mean_difference": 2.83, "mean_absolute_difference_as_percent_of_the_mean_size": 10.2, "mean_absolute_difference_in_changes_between_members_as_percent_of_their_mean_size": 94.3}}}, {"quantity": "the polar phase's e33, in C/m²", "methods_and_checks": ["DFT, for one domain at 0 K, from structures that the learned potential PET-MAD proposed. Each functional has its own relaxations. Signs are for an axis along the polarisation, as counted from the fluorite structure. This quantity wasn't checked against measurements in HfO2 or ZrO2."], "members": [{"member": "Hf0.5Zr0.5O2", "r²SCAN": -0.61, "PBEsol": -0.65, "LDA": -0.86}, {"member": "HfO2", "r²SCAN": -0.77, "PBEsol": -0.71, "LDA": -0.83}, {"member": "ZrO2", "note": "Its own record lists a doubt. Of two searches for the stress-free polar phase, before any neutral vacancy was added, the less distorted cell was kept, which lay 15% of the way to another phase or variant. The other, at 28%, was 20 meV per formula unit lower in r²SCAN+rVV10.", "r²SCAN": -0.84, "PBEsol": -0.97, "LDA": -0.95}]}, {"quantity": "the polar phase's d33 with its plane clamped, in pm/V", "methods_and_checks": ["DFT, for one domain at 0 K, from structures that the learned potential PET-MAD proposed. Each functional has its own relaxations. Signs are for an axis along the polarisation, as counted from the fluorite structure. This quantity wasn't checked against measurements in HfO2 or ZrO2."], "members": [{"member": "Hf0.5Zr0.5O2", "r²SCAN": -1.44, "PBEsol": -1.59, "LDA": -2.11}, {"member": "HfO2", "r²SCAN": -1.89, "PBEsol": -1.7, "LDA": -1.94}, {"member": "ZrO2", "note": "Its own record lists a doubt. Of two searches for the stress-free polar phase, before any neutral vacancy was added, the less distorted cell was kept, which lay 15% of the way to another phase or variant. The other, at 28%, was 20 meV per formula unit lower in r²SCAN+rVV10.", "r²SCAN": -2.25, "PBEsol": -2.67, "LDA": -2.48}]}, {"quantity": "the tetragonal phase's static permittivity normal to the film, with its fourfold axis in the film's plane"}, {"quantity": "the monoclinic phase's static permittivity normal to the film, with its long axis (when stress-free) along the film's normal and its twofold axis in the film's plane", "methods_and_checks": ["DFT, for one domain at 0 K, from structures that the learned potential PET-MAD proposed. Each functional has its own relaxations. Against measurements, the static permittivity of stress-free cells in r²SCAN+rVV10 had errors of −31 to +145% (8 values) in HfO2 and its alloys and −11 to +27% (6 values) in ZrO2 and its alloys."], "members": [{"member": "Hf0.5Zr0.5O2", "r²SCAN+rVV10": 15.7, "r²SCAN": 16.2, "PBEsol": 16.5, "LDA": 15.6}, {"member": "HfO2", "r²SCAN+rVV10": 14.9, "r²SCAN": 15.4, "PBEsol": 15.7, "LDA": 14.9}, {"member": "ZrO2", "r²SCAN+rVV10": 16.7, "r²SCAN": 17.2, "PBEsol": 17.4, "LDA": 16.4}], "agreement": {"margin": 0.2, "all methods": {"on_each_member's_sign": {"agree": 3, "disagree": 0}, "on_each_pair's_order": {"agree": 3, "disagree": 0}}, "r²SCAN against r²SCAN+rVV10": {"on_each_member's_sign": {"agree": 3, "disagree": 0}, "on_each_pair's_order": {"agree": 3, "disagree": 0}, "mean_difference": 0.5, "mean_absolute_difference_as_percent_of_the_mean_size": 3.2, "mean_absolute_difference_in_changes_between_members_as_percent_of_their_mean_size": 0.0}, "PBEsol against r²SCAN+rVV10": {"on_each_member's_sign": {"agree": 3, "disagree": 0}, "on_each_pair's_order": {"agree": 3, "disagree": 0}, "mean_difference": 0.767, "mean_absolute_difference_as_percent_of_the_mean_size": 4.9, "mean_absolute_difference_in_changes_between_members_as_percent_of_their_mean_size": 5.6}, "LDA against r²SCAN+rVV10": {"on_each_member's_sign": {"agree": 3, "disagree": 0}, "on_each_pair's_order": {"agree": 3, "disagree": 0}, "mean_difference": -0.133, "mean_absolute_difference_as_percent_of_the_mean_size": 0.8, "mean_absolute_difference_in_changes_between_members_as_percent_of_their_mean_size": 16.7}}}]}